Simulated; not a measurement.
{"film": "amorphous InGaZnO₄ (cooled at 270 K/ps)", "defect": "one H in an oxygen vacancy", "method": "Plane-wave PAW DFT in VASP 6.6.1, with the potentials In_d, Ga_d_GW, Zn, O and H, at 450 eV, in a periodic amorphous cell of about 72 metal atoms, made self-consistent at the one k-point (¼, ¼, ¼). Each run begins with a rough one in PBEsol, which in a charged cell gives a BRMIX warning, as it starts from neutral atoms. Every run is a single point at a structure that r²SCAN relaxed in our DFT code, in a cell that a learned potential had quenched. A defect's structure is a minimum from a search about one site. It needn't be the lowest there, nor its charge the stable one. The cell has one defect for about 100 O, and a uniform background cancels any charge. Its O are matched to the perfect film's by the least movement, which also names any vacant site, and a distance from the defect is from the nearest of that site and its H. r²SCAN and LAK are meta-GGAs, and HSE06 is a screened hybrid. A shift is a core electron's binding energy, as XPS sees it, less its element's mean in the perfect cell. An initial-state shift has no hole, and is that of the depth of r²SCAN's 1s level, for the metals too. A shift with the hole comes from the cost in total energy of taking an electron from one atom's O 1s, In 3d, Ga 2p or Zn 2p shell and out of the cell, while the valence electrons relax, without spin, and the atoms and the other core electrons are held. That cost less the 1s level's depth is set against its mean over eight O, or two atoms of that metal, drawn at random from the perfect cell, and the difference is added to the initial-state shift. A defect's cell is aligned with the perfect one on the levels of the half of the atoms that lie furthest from the defect. The atoms described are any hydroxyl's O, the nearest metal to any H on metal and, where electrons are trapped, the nearby metal or pair of metals whose spheres gain most s electrons in r²SCAN. Beside an H, those must also match the metals that hold the electrons in our DFT code. If that leaves no O or no metal, the most changed one is added, which is that within 4 Å whose 1s level the defect moves most, up or down. In, Ga and Zn count as bonded to O within 2.65, 2.35 and 2.5 Å, and to H within 2.45, 2.2 and 2.25, and H to O within 1.3.", "film's_making": "The film is modelled by 8 cubic, periodic and stoichiometric cells of 168 atoms, with no surface and no hydrogen of their own. A learned potential cooled each from a melt, at 270 K/ps from 1,900 to 700 K, at no pressure. r²SCAN relaxed the cells to zero pressure, though a cube keeps a shear stress of about 1 GPa, and aged them: it put a vacancy (neutral, and +2) or a proton at each O, or a hydride beside each metal atom, relaxed, undid that and relaxed again, and kept any form that was over 0.04 eV lower with no O–O or metal–metal bond. A wider search can still find lower ones. A sputtered or ALD film isn't made so, and its structure may differ.", "known_errors": "An initial-state shift can have the wrong sign beside a defect: in our first 450 or so defects, r²SCAN's hole added 0.4 to 1.0 eV at a hydroxyl, and took 0.3 to 1.0 eV from a metal with trapped electrons, 0.2 ± 0.1 from a hydride's metal and 0.1 ± 0.2 from an O beside a vacancy. Beside a charged defect that was alone, with no free carriers, the shifts would be roughly 0.2 eV higher for each positive charge and lower for each negative one, which can be 100% of them, and that isn't added. The few drawn atoms leave the zero of the shifts with a hole unsure by about 0.04 eV, or 8% of a shift of 0.5 eV. In five defects' cells, a cutoff of 600 eV or four k-points moved r²SCAN's shifts by at most 0.01 eV, or 2% of their mean size. Between gases, such shifts were within about 5% of those of PySCF with all electrons, though each metal had only two or three gases. No larger cell was tried, and no second code has repeated a film.", "lab_check": "Against hydroxyls' measured O 1s shifts in eight crystalline hydroxides and oxyhydroxides, r²SCAN's were 14% (0.16 eV) off on average, mostly too small, which passes our bar of 25%. LAK's and HSE06's were 12% off. In amorphous InGaZnO₄, ZnGa₂O₄ and ZnAl₂O₄, seven separations of O 1s from a metal's line, less the same in that metal's own oxide, were 92% (0.23 eV) off in r²SCAN, which misses that bar, though the sources themselves scatter by 0.1 to 0.3 eV. The shifts of metal–metal bonds in GaSe and InSe had the right sign and were 33% too small, but are too few for a test. No shift at a vacancy or a hydride was checked.", "series": "XPS shifts: single H atoms in oxygen vacancies in amorphous InGaZnO₄ (cooled at 270 K/ps)", "cell": {"name": "cell 5, site 122", "atoms_with_no_defect": "In24 Ga24 Zn24 O96", "side_Å": 12.91, "film's_density_g/cm³": 5.75}, "charge": "+1", "hydrogen_is": "H on metal", "metals_about_the_vacant_site_in_the_perfect_film": "InGa2", "atoms_within_4_Å_of_the_defect_or_described_below,_by_their_numbers_in_this_cell,_xyz_in_Å": "the vacant site: -0.04 -0.53 0.16; H 167: 0.00 0.00 0.00; Ga 27: -1.11 1.15 -0.15; Ga 31: 1.39 -0.02 1.07; O 153: 1.67 -1.84 1.20; In 20: 0.82 -2.69 -0.70; O 130: -1.20 -2.52 -0.77; O 148: 0.16 -0.05 2.67; O 107: 2.65 0.21 -0.57; O 72: 0.89 -0.96 -2.49; O 95: -0.82 2.19 -1.59; O 133: -1.08 2.33 1.31; O 106: -2.83 0.53 -0.62; O 150: 2.06 1.55 1.65; O 131: -2.64 -0.73 1.80; Zn 61: -1.54 0.85 2.68; In 0: -3.05 -1.67 -0.22; Zn 53: 0.73 -2.33 3.02; Ga 37: 2.71 -0.88 -2.07; O 127: 2.77 -2.61 -1.49; Ga 30: -0.09 2.06 -3.27; In 18: 1.04 3.43 1.55", "about_this_form": ["The perfect film here is a lower form of the cell, to which the search for this defect led, though the drawn atoms are the first form's.", "The film doesn't go back once this defect is undone, so its changes include a lasting rearrangement."], "atoms": [{"line": "O 1s of atom 133", "is": "the most changed O within 4 Å", "neighbours_(and_how_many_O_each_metal_has)": "Ga at 1.88 Å (3 O), Zn at 2.07 Å (4 O), In at 2.34 Å (6 O), In at 2.39 Å (5 O)", "from_the_defect_Å": 2.88, "in_the_perfect_film": "Zn at 1.95 Å (4 O), In at 2.08 Å (6 O), In at 2.11 Å (5 O)", "moved_from_there_Å": 0.46, "initial-state_shift_in_r²SCAN_eV": 0.69, "of_which_the_change_from_the_perfect_film_eV": 1.39, "shift_with_the_hole_eV": {"r²SCAN": 0.47, "LAK": 0.5, "HSE06": 0.48}}, {"line": "Ga 2p of atom 27", "is": "the nearest metal to an H on metal", "neighbours": "O at 1.80, 1.88 and 1.89 Å; H at 1.61 Å; nearest metal Zn at 2.88 Å", "from_the_defect_Å": 1.61, "in_the_perfect_film": "O at 1.82, 1.85, 1.91 and 2.00 Å; nearest metal In at 3.03 Å", "moved_from_there_Å": 1.75, "initial-state_shift_in_r²SCAN_eV": 0.88, "of_which_the_change_from_the_perfect_film_eV": 0.6, "shift_with_the_hole_eV": {"r²SCAN": 0.7, "LAK": 0.7, "HSE06": 0.73}}], "other_atoms_within_4_Å": {"columns": "the atom (and its neighbours), its distance from the defect in Å, its initial-state shift in r²SCAN, and the change in that from the perfect film, in eV", "rows": ["Ga 31 (4 O and 1 H, was 4 O) 1.75 0.68 0.96", "O 153 (In2GaZn) 2.39 0.65 0.50", "In 20 (5 O) 2.48 0.51 0.22", "O 130 (In2Zn, was In2GaZn) 2.49 -0.15 -0.51", "O 148 (Ga2Zn2, was Ga2Zn) 2.56 0.14 0.55", "O 107 (Ga3, was Ga2) 2.72 0.41 0.69", "O 72 (InGa2, was Ga2) 2.81 0.07 -0.14", "O 95 (InGa3, was InGa2) 2.83 0.31 0.11", "O 106 (In2GaZn, was InGaZn) 2.95 0.78 0.68", "O 150 (InGa2) 3.06 0.13 0.37", "O 131 (InZn3) 3.08 0.28 0.47", "Zn 61 (4 O) 3.20 0.70 0.97", "In 0 (5 O) 3.24 0.32 0.16", "Zn 53 (5 O, was 4 O) 3.47 -0.20 0.02", "Ga 37 (4 O) 3.52 0.31 -0.02", "O 127 (InGa2) 3.87 0.15 -0.31", "Ga 30 (4 O) 3.87 0.23 -0.17", "In 18 (5 O) 3.90 0.38 0.48"]}, "initial-state_shifts_in_r²SCAN_of_the_cell's_95_O": {"mean_change_from_the_perfect_film_of_the_11_within_4_Å_eV": 0.34, "greatest_eV": {"here": 1.18, "at_the_same_sites_in_the_perfect_film": 1.19}, "number_over_+0.8_eV": {"here": 2, "at_the_same_sites_in_the_perfect_film": 2}}, "rough_addition_to_the_shifts_beside_the_defect_if_it_were_alone,_with_no_background_or_free_carriers,_as_a_point_charge_in_the_film's_calculated_static_permittivity_eV": 0.21, "mean_seconds_for_one_hole_on_16_vCPUs,_with_the_last_two_starting_from_r²SCAN's_orbitals": {"the start in PBEsol": 262, "r²SCAN": 438, "LAK": 540, "HSE06": 2834}, "run_times": ["r²SCAN ground state, with core levels and field gradients, in VASP, 2 runs (168 atoms): 559 to 646 s each on 16 vCPUs (AMD EPYC, Intel Xeon).", "single points with a core hole in r²SCAN, then LAK, then HSE06, in VASP, 2 runs (168 atoms): 3,726 to 4,423 s each on 16 vCPUs (AMD EPYC).", "LAK ground state, with core levels and field gradients, in VASP (168 atoms): 675 s on 16 vCPUs (Intel Xeon).", "HSE06 ground state, with core levels and field gradients, in VASP (168 atoms): 3,465 s on 16 vCPUs (AMD EPYC)."]}